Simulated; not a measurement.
{"formula": "MgZr3Mn2", "space_group": "P4/mmm", "property": "optical response and colour of a metal", "method": {"name": "r²SCAN", "program": "dft", "known_error": "In our tests on 21 metals, its reflectance near 633 nm missed the measured one by 4 percentage points in the median, but by 19 to 28 in copper, TiN and AuAl₂, and in an earlier test by 38 in VN."}, "notes": ["The spectrum is that of independent particles, without local fields or spin–orbit coupling. The free electrons' damping isn't calculated, but taken as 0.1 eV. The transitions between bands are smeared by 0.1 eV, and their lifetimes, which would smooth peaks and dips, are left out.", "A reflectance is a flat surface's at normal incidence, and the colour is that of its mirror reflection in daylight. They and ε are means over polarisations. The film is free-standing and has that mean ε, and the sunlight is AM1.5G. The sphere is far smaller than the wavelength, and a value for a range is a mean over photon energy.", "These are the figures of the magnetic order that is given, and can change much with that order. The plasma energy and colour can be far off if the moments are false.", "The lowest plasmon is taken as the first energy at which ε₁ rises through zero with an ε₂ under 2, or under 5 if that zero is sharp. The strongest peak of energy loss can lie far higher. Over 8 eV ε₁ often grazes zero, so the plasmon can be many eV wide, and another zero could have counted. Its energy hasn't been tested against measurement.", "The remaining notes are on the crystal's structure and ground state.", "r²SCAN can give a metal moments that are too large, or that the real one lacks, and can choose the wrong order.", "r²SCAN's large moments on Mn made several metals' volumes over 5% too large in our tests."], "caution": "The crystal's structure or ground state is in some doubt; see the notes after the results.", "values": {"unscreened_plasma_energy_of_free_electrons_eV": 4.26, "least_unscreened_plasma_energy_over_polarisations_eV": 3.61, "polarisation_of_plasmon_and_onset": "across c", "lowest_plasmon_eV": 14.59, "interband_onset_eV": null, "reflectance_percent": {"450 nm": 54, "550 nm": 56, "633 nm": 58, "650 nm": 59}, "permittivity_at_633_nm": {"ε1": -4.3, "ε2": 20}, "interband_ε2": {"0.5 eV": 45, "0.75 eV": 38, "1 eV": 30, "1.25 eV": 27, "1.5 eV": 28, "2 eV": 19, "3 eV": 11, "5 eV": 7.2}, "plasmonic_quality_−ε1/ε2_at_633_nm": 0.22, "colour_CIELAB": {"L*": 79, "a*": 2, "b*": 2, "C*": 3}, "sunlight_absorbed_by_an_opaque_piece_percent": 40, "daylight_through_a_10_nm_film_percent": 25, "width_of_hyperbolic_range_eV": 0.0, "absorption_of_a_small_sphere_in_water_um2_per_um3": {"400 to 700 nm": 17, "700 to 1350 nm": 5.1}, "mean_interband_ε2_from_800_to_2500_nm": 32}, "structure": {"cell": {"a": 3.069, "c": 12.984}, "sites": [["Mg", "1a", 0, 0, 0], ["Zr", "1d", 0.5, 0.5, 0.5], ["Zr", "2h", 0.5, 0.5, 0.1947], ["Mn", "2g", 0, 0, 0.3437]], "relaxed_in": "r²SCAN", "starting_structure": "a calculated one from the Alexandria database"}, "ground_state": {"method": "r²SCAN", "program": "dft", "energy_above_hull_meV_per_atom": 86, "magnetic_order": "ferrimagnetic", "kind_of_order_is_decided_in_this_method": false}, "notes_on_the_results": {"notes": ["The free electrons' plasma energy is 4.26 eV (4.6 across c and 3.6 along c). The plasmon is given for light polarised across c, where the crystal conducts best. That polarisation's ε₁ first rises through zero at 1.26 eV, but with an ε₂ of 30 that is too damped to count as a plasmon. The lowest zero that is sharp, or has little loss, is the plasmon at 14.59 eV.", "For light polarised across c, the ε₂ of the transitions between bands is already over 1 at 0.3 eV, the lowest energy that is looked at, so no onset is given. A clear window, in which it stays under 1 just above the plasmon, is looked for only where the plasmon lies under 5 eV.", "The absorption of a small sphere of it in water has no strong, clear peak between 0.5 and 5 eV, but rises to 67 μm² per μm³ by 5 eV. The sphere's plasmon needs ε₁ near −3.5 and a small ε₂.", "From 4.86 eV to 5.50 eV, ε₁ is negative for one polarisation and positive for another, and that is the widest of several such stretches. But to count as hyperbolic it has to be larger in size than ε₂ in both, and no such range is 0.05 eV wide. Within that stretch it comes nearest at 5.32 eV, where ε is −3.7 + 6.3i across c and 0.43 + 6.6i along c.", "The remaining notes are on the crystal's structure and ground state.", "The crystal's relaxation moved far from the starting structure.", "The magnetic order is undecided, since the lowest states are too close to rank with confidence."]}, "run_times": {"this_property": ["r²SCAN single point with independent-particle optics (6 atoms, 784 k-points, 104 bands, k·p interpolation between the k-points, spin-polarised): 2.7 min on 4 vCPUs (Intel Xeon)."]}}